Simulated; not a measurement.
{"formula": "TlInZrCl6", "space_group": "P-31c", "property": "orbital make-up of the electronic states", "method": {"name": "r²SCAN+rVV10, with Löwdin's projections of the states", "program": "our DFT code", "known_error": "In our tests on 61 crystals, our DFT code and VASP agreed within 0.05 eV on a centre and 1 point on a share nine times in ten, but another choice of orbitals often changes a share by 10 to 60% of itself, and typically moves a centre by 0.1 eV, or by 0.3 for an early metal's d and 0.7 for a metal's p."}, "notes": ["Our DFT code projects the states on free atoms' orbitals, made orthogonal by Löwdin's method, and our own script averages over energy, so counts and shares are approximate.", "A shell's centre is the mean energy of the middle 80% of its filled states, over all its element's atoms, and its marks are the means around their 10% and 90% points. Its count includes its share of the bonds, so a formally empty shell has one too.", "Energies are from the valence-band top, and states are counted down to −17 eV. A shell may have gaps between its marks, so its centre is a mean and needn't be a level. Weight in a distant band can pull a mark far out, and the centre too.", "The shares of the highest filled and the lowest empty state are means over any states that are degenerate with them. Those within 0.3 eV can differ, since a flatter band nearby can outweigh that state.", "The rest of the states lies in shells that aren't named, such as most elements' outer s, or in no orbital, as between the atoms. Most metals' empty p shells aren't projected on, so their neighbours' counts and shares take in part of that weight.", "These states are calculated without spin–orbit coupling, which would split In 5p and Tl 6p.", "The remaining notes are on the crystal's structure and ground state.", "The gap of a halide in r²SCAN+rVV10 is typically 25 to 35% too narrow, by our tests."], "structure": {"cell": {"a": 7.562, "c": 11.397}, "sites": [["Tl", "2b", 0, 0, 0], ["In", "2c", "1/3", "2/3", 0.25], ["Zr", "2d", "2/3", "1/3", 0.25], ["Cl", "12i", 0.0629, 0.3991, 0.6261]], "relaxed_in": "r²SCAN+rVV10", "starting_structure": "a calculated one from the Alexandria database"}, "values": {"filled_shells": {"Tl 6s": {"electrons_per_atom": 2.0, "centre_eV": -3.48, "lower_mark_eV": -5.0, "upper_mark_eV": -1.0}, "Tl 6p": {"electrons_per_atom": 0.7, "centre_eV": null, "lower_mark_eV": null, "upper_mark_eV": -2.0}, "In 5s": {"electrons_per_atom": 1.9, "centre_eV": -1.61, "lower_mark_eV": -4.3, "upper_mark_eV": 0.0}, "In 5p": {"electrons_per_atom": 0.7, "centre_eV": null, "lower_mark_eV": null, "upper_mark_eV": -2.0}, "Zr 4d": {"electrons_per_atom": 2.4, "centre_eV": null, "lower_mark_eV": null, "upper_mark_eV": -1.8}, "Cl 3p": {"electrons_per_atom": 5.4, "centre_eV": -2.59, "lower_mark_eV": -4.0, "upper_mark_eV": -1.4}}, "shares_within_0.3_eV_of_the_valence_band_top_percent": {"In 5s": 53, "Cl 3p": 37, "Zr 4d": 6, "Tl 6s": 1, "Tl 6p": 1, "the rest": 2}, "shares_within_0.3_eV_of_the_conduction_band_bottom_percent": {"Zr 4d": 76, "Cl 3p": 13, "Tl 6p": 5, "In 5p": 3, "the rest": 3}, "shares_of_the_highest_filled_state_percent": {"In 5s": 53, "Cl 3p": 40, "Zr 4d": 4, "Tl 6s": 1, "the rest": 2}, "shares_of_the_lowest_empty_state_percent": {"Zr 4d": 71, "Tl 6p": 13, "Cl 3p": 8, "In 5p": 4, "the rest": 3}}, "ground_state": {"method": "r²SCAN+rVV10", "program": "our DFT code", "energy_above_hull_meV_per_atom": 58, "magnetic_order": "none"}, "notes_on_the_results": {"notes": ["Part of Tl 6p lies far down, among the s bands, which pull its lower mark down to −14.8 eV, and can pull its centre too, which comes out at −5.60 eV, so neither is given as a value.", "Part of In 5p lies far down, among the s bands, which pull its lower mark down to −14.8 eV, and can pull its centre too, which comes out at −5.29 eV, so neither is given as a value.", "Part of Zr 4d lies far down, among the s bands, which pull its lower mark down to −12.7 eV, and can pull its centre too, which comes out at −4.16 eV, so neither is given as a value."]}, "run_times": {"this_property": ["Our DFT code, r²SCAN+rVV10 single point with density of states (18 atoms, 48 k-points, 405-point k-mesh for the density of states): 27 s on 16 vCPUs (Intel Xeon)."]}}